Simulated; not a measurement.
{"material": "amorphous Mg₂Sc₂O₅ on 4H-SiC", "family": "amorphous insulators on GaN and silicon carbide", "design": {"channel": "4H-SiC", "host": "Mg", "guest": "Sc", "share": 0.5, "nitrogen": 0}, "what": "one periodic stack of amorphous Mg₂Sc₂O₅ and 4H-SiC(0001), with two interfaces", "formula": "Mg24Sc24C120H24O72Si120", "method": "Quenched from the melt with the learned potential PET-MAD, and partly relaxed in r²SCAN with the channel's inner planes held. The barriers use this stack's line-up, HSE06 edges for the channel, and dielectric-dependent PBE0 edges for the vibrating glass. The channel is two mirrored halves, whose backs are capped with hydrogen and face each other across a gap.", "check_against_measurements": {"summary": "Barriers for holes were compared with 18 photoemission values from three groups, mostly of simple oxides on GaN. A change of insulator within one group's values was 0.63 eV off, against 1.03 eV for predicting no change, but among the metal oxides alone it was hardly better than predicting no change. Barriers for electrons failed the same check (1.6 eV off, no better than no change), and oxynitrides, the interface's own dipole and the other properties are unchecked.", "properties": {"barrier for holes": {"bar": "missed, with an error in a change of 0.63 eV, where 0.5 was allowed and predicting no change gives 1.03", "least_change_taken_as_resolved": "0.65 eV"}}, "failed": {"barrier for electrons": "an error in a change of 1.63 eV, against a bar of 0.50 and 1.60 for predicting no change"}}, "known_limit": "Against 12 measured cases on GaN and SiC, ten of this method's conduction edges were within about 0.8 eV, as often high as low. MgO's was about 3 eV too low, and that of an oxide of Al and Ti 1.5 eV too high. So a change in the barrier for electrons between insulators was no better than predicting none.", "caveats": ["By our own rule, a cell is partly crystallised if its cations' strongest Bragg peak is over half a perfect crystal's. Glassy ones have 0.15 to 0.4 of it, and some lie between.", "The hybrid's gaps of these glasses can miss those of real films by about 2 eV either way. Silica's is 9.9 eV against a measured 8.9 (Afanas'ev and Stesmans, 2000), and MgO's barriers on GaN are 2.3 eV for holes and 0.1 for electrons, against a measured 1.2 and 2.8 (Supardan and colleagues, 2019)."], "quench_ps": 13.8, "partly_crystallised": false, "strongest_bragg_peak_of_the_cations": 0.39, "barriers_ev": {"electrons": 0.296, "holes": 2.34}, "r2scan_gap_at_one_k_point_ev": 2.661, "largest_force_left_ev_angstrom": 0.038, "structure_from_learned_potential": {"lattice_angstrom": [[9.228, 5.328, 0.0], [-9.228, 5.328, 0.0], [0.0, 0.0, 45.733]], "sites_fractional": [["Si", 0.9973, 0.4991, 0.5994], ["Si", 0.164, 0.8315, 0.5988], ["Si", 0.9985, 0.0005, 0.6002], ["Si", 0.1654, 0.3343, 0.6001], ["Si", 0.3304, 0.6656, 0.5995], ["Si", 0.3303, 0.168, 0.6002], ["Si", 0.4989, 0.5039, 0.5992], ["Si", 0.6662, 0.8355, 0.5998], ["Si", 0.4972, 0.0017, 0.5997], ["Si", 0.6622, 0.3334, 0.5997], ["Si", 0.8313, 0.6688, 0.5998], ["Si", 0.8292, 0.1671, 0.5999], ["C", 0.1641, 0.6652, 0.5855], ["C", 0.3305, 0.0011, 0.586], ["C", 0.1646, 0.1674, 0.5862], ["C", 0.3314, 0.5004, 0.5855], ["C", 0.4982, 0.834, 0.5862], ["C", 0.4968, 0.3345, 0.5861], ["C", 0.666, 0.669, 0.5857], ["C", 0.8325, 0.0014, 0.5862], ["C", 0.6635, 0.1678, 0.5855], ["C", 0.8308, 0.5005, 0.5862], ["C", 0.9982, 0.8336, 0.5857], ["C", 0.9982, 0.3331, 0.5862], ["Si", 0.1662, 0.6662, 0.5442], ["Si", 0.3329, 0.0005, 0.5444], ["Si", 0.1663, 0.1667, 0.5446], ["Si", 0.3329, 0.5, 0.5442], ["Si", 0.4998, 0.8335, 0.5445], ["Si", 0.4992, 0.3333, 0.5444], ["Si", 0.6667, 0.6672, 0.5443], ["Si", 0.8332, 0.0002, 0.5446], ["Si", 0.666, 0.1668, 0.5443], ["Si", 0.8329, 0.5001, 0.5445], ["Si", 0.9995, 0.8334, 0.5443], ["Si", 0.9997, 0.3332, 0.5445], ["C", 0.1667, 0.5, 0.5305], ["C", 0.3333, 0.8333, 0.5305], ["C", 0.1667, 1.0, 0.5305], ["C", 0.3333, 0.3333, 0.5305], ["C", 0.5, 0.6667, 0.5305], ["C", 0.5, 0.1667, 0.5305], ["C", 0.6667, 0.5, 0.5305], ["C", 0.8333, 0.8333, 0.5305], ["C", 0.6667, 1.0, 0.5305], ["C", 0.8333, 0.3333, 0.5305], ["C", 0.0, 0.6667, 0.5305], ["C", 0.0, 0.1667, 0.5305], ["Si", 0.1667, 0.5, 0.4891], ["Si", 0.3333, 0.8333, 0.4891], ["Si", 0.1667, 1.0, 0.4891], ["Si", 0.3333, 0.3333, 0.4891], ["Si", 0.5, 0.6667, 0.4891], ["Si", 0.5, 0.1667, 0.4891], ["Si", 0.6667, 0.5, 0.4891], ["Si", 0.8333, 0.8333, 0.4891], ["Si", 0.6667, 1.0, 0.4891], ["Si", 0.8333, 0.3333, 0.4891], ["Si", 0.0, 0.6667, 0.4891], ["Si", 0.0, 0.1667, 0.4891], ["C", 0.1667, 0.6667, 0.4753], ["C", 0.3333, 0.0, 0.4753], ["C", 0.1667, 0.1667, 0.4753], ["C", 0.3333, 0.5, 0.4753], ["C", 0.5, 0.8333, 0.4753], ["C", 0.5, 0.3333, 0.4753], ["C", 0.6667, 0.6667, 0.4753], ["C", 0.8333, 0.0, 0.4753], ["C", 0.6667, 0.1667, 0.4753], ["C", 0.8333, 0.5, 0.4753], ["C", 0.0, 0.8333, 0.4753], ["C", 0.0, 0.3333, 0.4753], ["Si", 0.1667, 0.6667, 0.434], ["Si", 0.3333, 0.0, 0.434], ["Si", 0.1667, 0.1667, 0.434], ["Si", 0.3333, 0.5, 0.434], ["Si", 0.5, 0.8333, 0.434], ["Si", 0.5, 0.3333, 0.434], ["Si", 0.6667, 0.6667, 0.434], ["Si", 0.8333, 0.0, 0.434], ["Si", 0.6667, 0.1667, 0.434], ["Si", 0.8333, 0.5, 0.434], ["Si", 0.0, 0.8333, 0.434], ["Si", 0.0, 0.3333, 0.434], ["C", 1.0, 0.5, 0.4204], ["C", 0.1667, 0.8333, 0.4204], ["C", 0.0, 0.0, 0.4204], ["C", 0.1667, 0.3333, 0.4204], ["C", 0.3333, 0.6667, 0.4204], ["C", 0.3333, 0.1667, 0.4204], ["C", 0.5, 0.5, 0.4204], ["C", 0.6667, 0.8333, 0.4204], ["C", 0.5, 1.0, 0.4204], ["C", 0.6667, 0.3333, 0.4204], ["C", 0.8333, 0.6667, 0.4204], ["C", 0.8333, 0.1667, 0.4204], ["Si", 1.0, 0.5, 0.379], ["Si", 0.1667, 0.8333, 0.379], ["Si", 0.0, 0.0, 0.379], ["Si", 0.1667, 0.3333, 0.379], ["Si", 0.3333, 0.6667, 0.379], ["Si", 0.3333, 0.1667, 0.379], ["Si", 0.5, 0.5, 0.379], ["Si", 0.6667, 0.8333, 0.379], ["Si", 0.5, 1.0, 0.379], ["Si", 0.6667, 0.3333, 0.379], ["Si", 0.8333, 0.6667, 0.379], ["Si", 0.8333, 0.1667, 0.379], ["C", 0.1667, 0.6667, 0.3652], ["C", 0.3333, 0.0, 0.3652], ["C", 0.1667, 0.1667, 0.3652], ["C", 0.3333, 0.5, 0.3652], ["C", 0.5, 0.8333, 0.3652], ["C", 0.5, 0.3333, 0.3652], ["C", 0.6667, 0.6667, 0.3652], ["C", 0.8333, 0.0, 0.3652], ["C", 0.6667, 0.1667, 0.3652], ["C", 0.8333, 0.5, 0.3652], ["C", 0.0, 0.8333, 0.3652], ["C", 0.0, 0.3333, 0.3652], ["H", 0.1667, 0.6667, 0.3418], ["H", 0.3333, 0.0, 0.3418], ["H", 0.1667, 0.1667, 0.3418], ["H", 0.3333, 0.5, 0.3418], ["H", 0.5, 0.8333, 0.3418], ["H", 0.5, 0.3333, 0.3418], ["H", 0.6667, 0.6667, 0.3418], ["H", 0.8333, 0.0, 0.3418], ["H", 0.6667, 0.1667, 0.3418], ["H", 0.8333, 0.5, 0.3418], ["H", 0.0, 0.8333, 0.3418], ["H", 0.0, 0.3333, 0.3418], ["Si", 0.0047, 0.5012, 0.0001], ["Si", 0.1708, 0.8334, 0.9999], ["Si", 0.0046, 0.9992, 0.0002], ["Si", 0.1694, 0.3329, 0.9992], ["Si", 0.3399, 0.6689, 0.9994], ["Si", 0.3356, 0.1673, 0.0], ["Si", 0.5014, 0.5012, 0.9992], ["Si", 0.6711, 0.834, 0.0003], ["Si", 0.5051, 0.0019, 0.0004], ["Si", 0.6687, 0.3342, 0.001], ["Si", 0.8368, 0.6647, 0.0001], ["Si", 0.8389, 0.169, 0.0014], ["C", 0.1718, 0.668, 0.0133], ["C", 0.3368, 0.001, 0.0135], ["C", 0.1693, 0.1663, 0.0137], ["C", 0.3364, 0.501, 0.0132], ["C", 0.5053, 0.8354, 0.0138], ["C", 0.5016, 0.335, 0.0133], ["C", 0.6694, 0.6661, 0.0131], ["C", 0.8374, 0.0001, 0.0137], ["C", 0.6699, 0.1681, 0.0143], ["C", 0.836, 0.4998, 0.0141], ["C", 0.0028, 0.8317, 0.0137], ["C", 0.0048, 0.3352, 0.014], ["Si", 0.1677, 0.6669, 0.0548], ["Si", 0.3337, 0.0001, 0.055], ["Si", 0.167, 0.1666, 0.055], ["Si", 0.3337, 0.5001, 0.0547], ["Si", 0.5008, 0.8337, 0.0551], ["Si", 0.4999, 0.3338, 0.055], ["Si", 0.6668, 0.6663, 0.0549], ["Si", 0.834, 0.9999, 0.0551], ["Si", 0.667, 0.1669, 0.0554], ["Si", 0.8338, 0.5001, 0.0552], ["Si", 0.0005, 0.8329, 0.0551], ["Si", 0.0012, 0.3339, 0.0551], ["C", 0.1667, 0.5, 0.0687], ["C", 0.3333, 0.8333, 0.0687], ["C", 0.1667, 1.0, 0.0687], ["C", 0.3333, 0.3333, 0.0687], ["C", 0.5, 0.6667, 0.0687], ["C", 0.5, 0.1667, 0.0687], ["C", 0.6667, 0.5, 0.0687], ["C", 0.8333, 0.8333, 0.0687], ["C", 0.6667, 1.0, 0.0687], ["C", 0.8333, 0.3333, 0.0687], ["C", 0.0, 0.6667, 0.0687], ["C", 0.0, 0.1667, 0.0687], ["Si", 0.1667, 0.5, 0.1101], ["Si", 0.3333, 0.8333, 0.1101], ["Si", 0.1667, 1.0, 0.1101], ["Si", 0.3333, 0.3333, 0.1101], ["Si", 0.5, 0.6667, 0.1101], ["Si", 0.5, 0.1667, 0.1101], ["Si", 0.6667, 0.5, 0.1101], ["Si", 0.8333, 0.8333, 0.1101], ["Si", 0.6667, 1.0, 0.1101], ["Si", 0.8333, 0.3333, 0.1101], ["Si", 0.0, 0.6667, 0.1101], ["Si", 0.0, 0.1667, 0.1101], ["C", 0.1667, 0.6667, 0.1239], ["C", 0.3333, 0.0, 0.1239], ["C", 0.1667, 0.1667, 0.1239], ["C", 0.3333, 0.5, 0.1239], ["C", 0.5, 0.8333, 0.1239], ["C", 0.5, 0.3333, 0.1239], ["C", 0.6667, 0.6667, 0.1239], ["C", 0.8333, 0.0, 0.1239], ["C", 0.6667, 0.1667, 0.1239], ["C", 0.8333, 0.5, 0.1239], ["C", 0.0, 0.8333, 0.1239], ["C", 0.0, 0.3333, 0.1239], ["Si", 0.1667, 0.6667, 0.1652], ["Si", 0.3333, 0.0, 0.1652], ["Si", 0.1667, 0.1667, 0.1652], ["Si", 0.3333, 0.5, 0.1652], ["Si", 0.5, 0.8333, 0.1652], ["Si", 0.5, 0.3333, 0.1652], ["Si", 0.6667, 0.6667, 0.1652], ["Si", 0.8333, 0.0, 0.1652], ["Si", 0.6667, 0.1667, 0.1652], ["Si", 0.8333, 0.5, 0.1652], ["Si", 0.0, 0.8333, 0.1652], ["Si", 0.0, 0.3333, 0.1652], ["C", 1.0, 0.5, 0.1788], ["C", 0.1667, 0.8333, 0.1788], ["C", 0.0, 0.0, 0.1788], ["C", 0.1667, 0.3333, 0.1788], ["C", 0.3333, 0.6667, 0.1788], ["C", 0.3333, 0.1667, 0.1788], ["C", 0.5, 0.5, 0.1788], ["C", 0.6667, 0.8333, 0.1788], ["C", 0.5, 1.0, 0.1788], ["C", 0.6667, 0.3333, 0.1788], ["C", 0.8333, 0.6667, 0.1788], ["C", 0.8333, 0.1667, 0.1788], ["Si", 1.0, 0.5, 0.2202], ["Si", 0.1667, 0.8333, 0.2202], ["Si", 0.0, 0.0, 0.2202], ["Si", 0.1667, 0.3333, 0.2202], ["Si", 0.3333, 0.6667, 0.2202], ["Si", 0.3333, 0.1667, 0.2202], ["Si", 0.5, 0.5, 0.2202], ["Si", 0.6667, 0.8333, 0.2202], ["Si", 0.5, 1.0, 0.2202], ["Si", 0.6667, 0.3333, 0.2202], ["Si", 0.8333, 0.6667, 0.2202], ["Si", 0.8333, 0.1667, 0.2202], ["C", 0.1667, 0.6667, 0.234], ["C", 0.3333, 0.0, 0.234], ["C", 0.1667, 0.1667, 0.234], ["C", 0.3333, 0.5, 0.234], ["C", 0.5, 0.8333, 0.234], ["C", 0.5, 0.3333, 0.234], ["C", 0.6667, 0.6667, 0.234], ["C", 0.8333, 0.0, 0.234], ["C", 0.6667, 0.1667, 0.234], ["C", 0.8333, 0.5, 0.234], ["C", 0.0, 0.8333, 0.234], ["C", 0.0, 0.3333, 0.234], ["H", 0.1667, 0.6667, 0.2574], ["H", 0.3333, 0.0, 0.2574], ["H", 0.1667, 0.1667, 0.2574], ["H", 0.3333, 0.5, 0.2574], ["H", 0.5, 0.8333, 0.2574], ["H", 0.5, 0.3333, 0.2574], ["H", 0.6667, 0.6667, 0.2574], ["H", 0.8333, 0.0, 0.2574], ["H", 0.6667, 0.1667, 0.2574], ["H", 0.8333, 0.5, 0.2574], ["H", 0.0, 0.8333, 0.2574], ["H", 0.0, 0.3333, 0.2574], ["Sc", 0.1503, 0.8166, 0.7107], ["Mg", 0.1136, 0.0207, 0.8289], ["Mg", 0.0161, 0.6539, 0.9369], ["O", 0.3381, 0.1671, 0.9637], ["O", 0.0084, 0.9863, 0.9643], ["Mg", 0.1688, 0.9894, 0.6569], ["Sc", 0.7835, 0.3336, 0.8822], ["O", 0.5756, 0.1652, 0.8671], ["Mg", 0.5874, 0.2645, 0.8298], ["O", 0.8055, 0.7339, 0.8432], ["O", 0.5015, 0.5124, 0.6351], ["O", 0.6535, 0.9085, 0.7905], ["O", 0.9863, 0.0608, 0.8571], ["O", 0.5336, 0.1066, 0.8025], ["Sc", 0.544, 0.963, 0.8776], ["O", 0.8382, 0.1721, 0.9659], ["O", 0.3222, 0.9908, 0.6856], ["O", 0.6679, 0.8381, 0.6361], ["O", 0.6504, 0.1583, 0.6861], ["O", 0.1666, 0.6673, 0.6862], ["O", 0.5104, 0.0053, 0.9643], ["Sc", 0.4911, 0.6675, 0.9319], ["O", 0.3443, 0.0024, 0.9131], ["O", 0.3346, 0.7713, 0.7986], ["O", 0.8149, 0.1672, 0.6353], ["O", 0.2063, 0.4625, 0.8455], ["O", 0.3262, 0.1702, 0.6368], ["Sc", 0.1431, 0.4722, 0.6656], ["O", 0.6961, 0.177, 0.9169], ["Sc", 0.6976, 0.1146, 0.7801], ["O", 0.1725, 0.2198, 0.8147], ["Mg", 0.6587, 0.0015, 0.6592], ["Sc", 0.1447, 0.7145, 0.774], ["O", 0.6243, 0.9988, 0.7396], ["Sc", 0.8168, 0.3263, 0.6628], ["O", 0.0612, 0.6307, 0.8622], ["Sc", 0.3188, 0.3416, 0.935], ["Mg", 0.6343, 0.8334, 0.7119], ["O", 0.8364, 0.4772, 0.9154], ["Mg", 0.3424, 0.834, 0.9398], ["O", 0.1105, 0.8389, 0.8094], ["Sc", 0.6984, 0.0151, 0.9382], ["O", 0.1883, 0.6875, 0.913], ["O", 0.2567, 0.0122, 0.855], ["Mg", 0.9897, 0.6621, 0.6594], ["O", 0.3252, 0.5036, 0.9101], ["Mg", 0.8396, 0.3351, 0.945], ["O", 0.3158, 0.8356, 0.7392], ["O", 0.3241, 0.5018, 0.6875], ["O", 0.4904, 0.8373, 0.6844], ["Mg", 0.0141, 0.1538, 0.8964], ["O", 0.6794, 0.8348, 0.9637], ["O", 0.1635, 0.8247, 0.6348], ["Mg", 0.492, 0.6733, 0.6599], ["Mg", 0.5119, 0.1654, 0.9393], ["Mg", 0.3385, 0.9357, 0.8212], ["O", 0.9746, 0.3147, 0.8835], ["Mg", 0.4791, 0.989, 0.7102], ["O", 0.4994, 0.606, 0.8282], ["Mg", 0.3418, 0.3526, 0.6584], ["O", 0.6667, 0.3336, 0.9648], ["O", 0.4897, 0.3549, 0.6845], ["O", 0.6554, 0.3352, 0.6358], ["O", 0.8369, 0.6597, 0.9636], ["O", 0.8269, 0.2986, 0.7478], ["Mg", 0.3398, 0.396, 0.8286], ["Mg", 0.8089, 0.1623, 0.7125], ["Mg", 0.6298, 0.537, 0.8522], ["O", 0.1751, 0.3424, 0.636], ["O", 0.6673, 0.9018, 0.8575], ["Sc", 0.4719, 0.8135, 0.7644], ["O", 0.1766, 0.3277, 0.9641], ["Sc", 0.5219, 0.5103, 0.7149], ["O", 0.8902, 0.2256, 0.8037], ["O", 0.9815, 0.5431, 0.7964], ["O", 0.9945, 0.497, 0.6359], ["Sc", 0.998, 0.3938, 0.7743], ["O", 0.8247, 0.5031, 0.6841], ["O", 0.9709, 0.3336, 0.6888], ["O", 0.9978, 0.5011, 0.9647], ["O", 0.7567, 0.4451, 0.8466], ["O", 0.6768, 0.6683, 0.9134], ["O", 0.5189, 0.8561, 0.9161], ["Sc", 0.1757, 0.004, 0.9365], ["Sc", 0.8441, 0.8571, 0.6665], ["Sc", 0.0273, 0.2462, 0.8356], ["O", 0.0136, 0.8412, 0.6832], ["Sc", 0.6707, 0.4942, 0.9339], ["O", 0.175, 0.8348, 0.9637], ["Mg", 0.2906, 0.6259, 0.7186], ["O", 0.5028, 0.5039, 0.9623], ["O", 0.1741, 0.5442, 0.7559], ["Mg", 0.3315, 0.8293, 0.6586], ["Sc", 0.3874, 0.1812, 0.8805], ["O", 0.3597, 0.8239, 0.8584], ["O", 0.2, 0.1697, 0.9087], ["O", 0.4867, 0.6748, 0.7375], ["O", 0.3601, 0.684, 0.964], ["Mg", 0.3411, 0.6637, 0.8321], ["Mg", 0.8263, 0.8803, 0.8747], ["Sc", 0.9442, 0.639, 0.8301], ["Sc", 0.1866, 0.8244, 0.8817], ["O", 0.8294, 0.6705, 0.636], ["Mg", 0.6635, 0.5082, 0.6605], ["O", 0.0046, 0.6856, 0.7404], ["O", 0.0022, 0.9939, 0.6361], ["Sc", 0.1578, 0.5189, 0.8858], ["O", 0.8428, 0.9851, 0.913], ["O", 0.4617, 0.3363, 0.8485], ["O", 0.0184, 0.8327, 0.9132], ["O", 0.501, 0.3244, 0.9154], ["O", 0.6529, 0.676, 0.6868], ["O", 0.4927, 0.0022, 0.6355], ["Mg", 0.4882, 0.1774, 0.6643], ["O", 0.3262, 0.6626, 0.6355], ["Sc", 0.6719, 0.7995, 0.8224], ["Sc", 0.8488, 0.8291, 0.9373], ["Sc", 0.8274, 0.4945, 0.7282], ["O", 0.8006, 0.9872, 0.6911], ["O", 0.6554, 0.4907, 0.74]]}, "structure_after_r2scan": {"lattice_angstrom": [[9.228, 5.328, 0.0], [-9.228, 5.328, 0.0], [0.0, 0.0, 45.733]], "sites_fractional": [["Si", 0.9964, 0.4987, 0.5991], ["Si", 0.1631, 0.8311, 0.5985], ["Si", 0.9973, 0.0001, 0.5998], ["Si", 0.1644, 0.3338, 0.5997], ["Si", 0.3294, 0.6652, 0.5991], ["Si", 0.3293, 0.1674, 0.5997], ["Si", 0.498, 0.5033, 0.5988], ["Si", 0.665, 0.8349, 0.5995], ["Si", 0.4963, 0.0012, 0.5994], ["Si", 0.6613, 0.3329, 0.5993], ["Si", 0.8303, 0.6683, 0.5995], ["Si", 0.8282, 0.1666, 0.5996], ["C", 0.1633, 0.6649, 0.5854], ["C", 0.3298, 0.0006, 0.5858], ["C", 0.1636, 0.167, 0.586], ["C", 0.3306, 0.5001, 0.5853], ["C", 0.4973, 0.8336, 0.586], ["C", 0.4961, 0.3341, 0.5859], ["C", 0.6651, 0.6686, 0.5855], ["C", 0.8315, 0.0011, 0.5861], ["C", 0.6627, 0.1674, 0.5854], ["C", 0.8301, 0.5002, 0.5861], ["C", 0.9974, 0.8333, 0.5855], ["C", 0.9973, 0.3327, 0.5861], ["Si", 0.166, 0.666, 0.5442], ["Si", 0.3328, 0.0003, 0.5444], ["Si", 0.1661, 0.1666, 0.5445], ["Si", 0.3328, 0.4999, 0.5442], ["Si", 0.4996, 0.8333, 0.5445], ["Si", 0.4991, 0.3331, 0.5444], ["Si", 0.6665, 0.6672, 0.5443], ["Si", 0.8331, 0.0001, 0.5446], ["Si", 0.6658, 0.1667, 0.5443], ["Si", 0.8328, 0.5, 0.5445], ["Si", 0.9994, 0.8332, 0.5443], ["Si", 0.9996, 0.3331, 0.5445], ["C", 0.1667, 0.5, 0.5305], ["C", 0.3333, 0.8333, 0.5305], ["C", 0.1667, 1.0, 0.5305], ["C", 0.3333, 0.3333, 0.5305], ["C", 0.5, 0.6667, 0.5305], ["C", 0.5, 0.1667, 0.5305], ["C", 0.6667, 0.5, 0.5305], ["C", 0.8333, 0.8333, 0.5305], ["C", 0.6667, 1.0, 0.5305], ["C", 0.8333, 0.3333, 0.5305], ["C", 0.0, 0.6667, 0.5305], ["C", 0.0, 0.1667, 0.5305], ["Si", 0.1667, 0.5, 0.4891], ["Si", 0.3333, 0.8333, 0.4891], ["Si", 0.1667, 1.0, 0.4891], ["Si", 0.3333, 0.3333, 0.4891], ["Si", 0.5, 0.6667, 0.4891], ["Si", 0.5, 0.1667, 0.4891], ["Si", 0.6667, 0.5, 0.4891], ["Si", 0.8333, 0.8333, 0.4891], ["Si", 0.6667, 1.0, 0.4891], ["Si", 0.8333, 0.3333, 0.4891], ["Si", 0.0, 0.6667, 0.4891], ["Si", 0.0, 0.1667, 0.4891], ["C", 0.1667, 0.6667, 0.4753], ["C", 0.3333, 0.0, 0.4753], ["C", 0.1667, 0.1667, 0.4753], ["C", 0.3333, 0.5, 0.4753], ["C", 0.5, 0.8333, 0.4753], ["C", 0.5, 0.3333, 0.4753], ["C", 0.6667, 0.6667, 0.4753], ["C", 0.8333, 0.0, 0.4753], ["C", 0.6667, 0.1667, 0.4753], ["C", 0.8333, 0.5, 0.4753], ["C", 0.0, 0.8333, 0.4753], ["C", 0.0, 0.3333, 0.4753], ["Si", 0.1667, 0.6667, 0.434], ["Si", 0.3333, 0.0, 0.434], ["Si", 0.1667, 0.1667, 0.434], ["Si", 0.3333, 0.5, 0.434], ["Si", 0.5, 0.8333, 0.434], ["Si", 0.5, 0.3333, 0.434], ["Si", 0.6667, 0.6667, 0.434], ["Si", 0.8333, 0.0, 0.434], ["Si", 0.6667, 0.1667, 0.434], ["Si", 0.8333, 0.5, 0.434], ["Si", 0.0, 0.8333, 0.434], ["Si", 0.0, 0.3333, 0.434], ["C", 1.0, 0.5, 0.4204], ["C", 0.1667, 0.8333, 0.4204], ["C", 0.0, 0.0, 0.4204], ["C", 0.1667, 0.3333, 0.4204], ["C", 0.3333, 0.6667, 0.4204], ["C", 0.3333, 0.1667, 0.4204], ["C", 0.5, 0.5, 0.4204], ["C", 0.6667, 0.8333, 0.4204], ["C", 0.5, 1.0, 0.4204], ["C", 0.6667, 0.3333, 0.4204], ["C", 0.8333, 0.6667, 0.4204], ["C", 0.8333, 0.1667, 0.4204], ["Si", 1.0, 0.5, 0.379], ["Si", 0.1667, 0.8333, 0.379], ["Si", 0.0, 0.0, 0.379], ["Si", 0.1667, 0.3333, 0.379], ["Si", 0.3333, 0.6667, 0.379], ["Si", 0.3333, 0.1667, 0.379], ["Si", 0.5, 0.5, 0.379], ["Si", 0.6667, 0.8333, 0.379], ["Si", 0.5, 1.0, 0.379], ["Si", 0.6667, 0.3333, 0.379], ["Si", 0.8333, 0.6667, 0.379], ["Si", 0.8333, 0.1667, 0.379], ["C", 0.1667, 0.6667, 0.3652], ["C", 0.3333, 0.0, 0.3652], ["C", 0.1667, 0.1667, 0.3652], ["C", 0.3333, 0.5, 0.3652], ["C", 0.5, 0.8333, 0.3652], ["C", 0.5, 0.3333, 0.3652], ["C", 0.6667, 0.6667, 0.3652], ["C", 0.8333, 0.0, 0.3652], ["C", 0.6667, 0.1667, 0.3652], ["C", 0.8333, 0.5, 0.3652], ["C", 0.0, 0.8333, 0.3652], ["C", 0.0, 0.3333, 0.3652], ["H", 0.1667, 0.6667, 0.3418], ["H", 0.3333, 0.0, 0.3418], ["H", 0.1667, 0.1667, 0.3418], ["H", 0.3333, 0.5, 0.3418], ["H", 0.5, 0.8333, 0.3418], ["H", 0.5, 0.3333, 0.3418], ["H", 0.6667, 0.6667, 0.3418], ["H", 0.8333, 0.0, 0.3418], ["H", 0.6667, 0.1667, 0.3418], ["H", 0.8333, 0.5, 0.3418], ["H", 0.0, 0.8333, 0.3418], ["H", 0.0, 0.3333, 0.3418], ["Si", 0.0037, 0.4995, 0.9998], ["Si", 0.1699, 0.8318, 0.9998], ["Si", 0.0037, 0.9978, 1.0], ["Si", 0.1684, 0.3313, 0.999], ["Si", 0.3386, 0.6671, 0.9992], ["Si", 0.3348, 0.1658, 0.9999], ["Si", 0.5005, 0.4994, 0.9991], ["Si", 0.6701, 0.8324, 0.0001], ["Si", 0.5042, 0.0002, 0.0003], ["Si", 0.6681, 0.3325, 0.0008], ["Si", 0.836, 0.6632, 0.0], ["Si", 0.8379, 0.1674, 0.0012], ["C", 0.1708, 0.6664, 0.0131], ["C", 0.336, 0.9996, 0.0133], ["C", 0.1684, 0.1649, 0.0135], ["C", 0.3354, 0.4994, 0.013], ["C", 0.5043, 0.8338, 0.0136], ["C", 0.5009, 0.3334, 0.0132], ["C", 0.6687, 0.6648, 0.0129], ["C", 0.8367, 0.9988, 0.0134], ["C", 0.6692, 0.1667, 0.0141], ["C", 0.8354, 0.4985, 0.0139], ["C", 0.0021, 0.8306, 0.0135], ["C", 0.0039, 0.3337, 0.0137], ["Si", 0.1674, 0.6665, 0.0547], ["Si", 0.3336, 0.9998, 0.0549], ["Si", 0.1668, 0.1663, 0.0548], ["Si", 0.3336, 0.4998, 0.0546], ["Si", 0.5007, 0.8334, 0.0549], ["Si", 0.4998, 0.3334, 0.0549], ["Si", 0.6666, 0.6661, 0.0548], ["Si", 0.8339, 0.9997, 0.055], ["Si", 0.6669, 0.1666, 0.0552], ["Si", 0.8337, 0.4998, 0.0551], ["Si", 0.0003, 0.8326, 0.0549], ["Si", 0.001, 0.3336, 0.0549], ["C", 0.1667, 0.5, 0.0687], ["C", 0.3333, 0.8333, 0.0687], ["C", 0.1667, 1.0, 0.0687], ["C", 0.3333, 0.3333, 0.0687], ["C", 0.5, 0.6667, 0.0687], ["C", 0.5, 0.1667, 0.0687], ["C", 0.6667, 0.5, 0.0687], ["C", 0.8333, 0.8333, 0.0687], ["C", 0.6667, 1.0, 0.0687], ["C", 0.8333, 0.3333, 0.0687], ["C", 0.0, 0.6667, 0.0687], ["C", 0.0, 0.1667, 0.0687], ["Si", 0.1667, 0.5, 0.1101], ["Si", 0.3333, 0.8333, 0.1101], ["Si", 0.1667, 1.0, 0.1101], ["Si", 0.3333, 0.3333, 0.1101], ["Si", 0.5, 0.6667, 0.1101], ["Si", 0.5, 0.1667, 0.1101], ["Si", 0.6667, 0.5, 0.1101], ["Si", 0.8333, 0.8333, 0.1101], ["Si", 0.6667, 1.0, 0.1101], ["Si", 0.8333, 0.3333, 0.1101], ["Si", 0.0, 0.6667, 0.1101], ["Si", 0.0, 0.1667, 0.1101], ["C", 0.1667, 0.6667, 0.1239], ["C", 0.3333, 0.0, 0.1239], ["C", 0.1667, 0.1667, 0.1239], ["C", 0.3333, 0.5, 0.1239], ["C", 0.5, 0.8333, 0.1239], ["C", 0.5, 0.3333, 0.1239], ["C", 0.6667, 0.6667, 0.1239], ["C", 0.8333, 0.0, 0.1239], ["C", 0.6667, 0.1667, 0.1239], ["C", 0.8333, 0.5, 0.1239], ["C", 0.0, 0.8333, 0.1239], ["C", 0.0, 0.3333, 0.1239], ["Si", 0.1667, 0.6667, 0.1652], ["Si", 0.3333, 0.0, 0.1652], ["Si", 0.1667, 0.1667, 0.1652], ["Si", 0.3333, 0.5, 0.1652], ["Si", 0.5, 0.8333, 0.1652], ["Si", 0.5, 0.3333, 0.1652], ["Si", 0.6667, 0.6667, 0.1652], ["Si", 0.8333, 0.0, 0.1652], ["Si", 0.6667, 0.1667, 0.1652], ["Si", 0.8333, 0.5, 0.1652], ["Si", 0.0, 0.8333, 0.1652], ["Si", 0.0, 0.3333, 0.1652], ["C", 1.0, 0.5, 0.1788], ["C", 0.1667, 0.8333, 0.1788], ["C", 0.0, 0.0, 0.1788], ["C", 0.1667, 0.3333, 0.1788], ["C", 0.3333, 0.6667, 0.1788], ["C", 0.3333, 0.1667, 0.1788], ["C", 0.5, 0.5, 0.1788], ["C", 0.6667, 0.8333, 0.1788], ["C", 0.5, 1.0, 0.1788], ["C", 0.6667, 0.3333, 0.1788], ["C", 0.8333, 0.6667, 0.1788], ["C", 0.8333, 0.1667, 0.1788], ["Si", 1.0, 0.5, 0.2202], ["Si", 0.1667, 0.8333, 0.2202], ["Si", 0.0, 0.0, 0.2202], ["Si", 0.1667, 0.3333, 0.2202], ["Si", 0.3333, 0.6667, 0.2202], ["Si", 0.3333, 0.1667, 0.2202], ["Si", 0.5, 0.5, 0.2202], ["Si", 0.6667, 0.8333, 0.2202], ["Si", 0.5, 1.0, 0.2202], ["Si", 0.6667, 0.3333, 0.2202], ["Si", 0.8333, 0.6667, 0.2202], ["Si", 0.8333, 0.1667, 0.2202], ["C", 0.1667, 0.6667, 0.234], ["C", 0.3333, 0.0, 0.234], ["C", 0.1667, 0.1667, 0.234], ["C", 0.3333, 0.5, 0.234], ["C", 0.5, 0.8333, 0.234], ["C", 0.5, 0.3333, 0.234], ["C", 0.6667, 0.6667, 0.234], ["C", 0.8333, 0.0, 0.234], ["C", 0.6667, 0.1667, 0.234], ["C", 0.8333, 0.5, 0.234], ["C", 0.0, 0.8333, 0.234], ["C", 0.0, 0.3333, 0.234], ["H", 0.1667, 0.6667, 0.2574], ["H", 0.3333, 0.0, 0.2574], ["H", 0.1667, 0.1667, 0.2574], ["H", 0.3333, 0.5, 0.2574], ["H", 0.5, 0.8333, 0.2574], ["H", 0.5, 0.3333, 0.2574], ["H", 0.6667, 0.6667, 0.2574], ["H", 0.8333, 0.0, 0.2574], ["H", 0.6667, 0.1667, 0.2574], ["H", 0.8333, 0.5, 0.2574], ["H", 0.0, 0.8333, 0.2574], ["H", 0.0, 0.3333, 0.2574], ["Sc", 0.1484, 0.8176, 0.7099], ["Mg", 0.1133, 0.0206, 0.8287], ["Mg", 0.0153, 0.6522, 0.937], ["O", 0.3367, 0.1651, 0.9634], ["O", 0.0069, 0.9839, 0.964], ["Mg", 0.1663, 0.9888, 0.6562], ["Sc", 0.781, 0.3308, 0.8821], ["O", 0.574, 0.1629, 0.8666], ["Mg", 0.5851, 0.2633, 0.8298], ["O", 0.8033, 0.7313, 0.8428], ["O", 0.5001, 0.5117, 0.6347], ["O", 0.6506, 0.9056, 0.79], ["O", 0.9852, 0.0594, 0.8569], ["O", 0.5318, 0.1056, 0.8022], ["Sc", 0.5439, 0.9616, 0.8775], ["O", 0.8357, 0.1693, 0.9655], ["O", 0.3201, 0.9914, 0.6853], ["O", 0.666, 0.8373, 0.6358], ["O", 0.648, 0.1579, 0.6858], ["O", 0.1643, 0.6677, 0.6856], ["O", 0.509, 0.0027, 0.964], ["Sc", 0.4889, 0.664, 0.9321], ["O", 0.3432, 0.9999, 0.9127], ["O", 0.3299, 0.7688, 0.7979], ["O", 0.8131, 0.1669, 0.635], ["O", 0.2037, 0.4623, 0.8452], ["O", 0.3248, 0.1692, 0.6363], ["Sc", 0.1416, 0.4721, 0.6649], ["O", 0.6935, 0.1732, 0.9164], ["Sc", 0.6959, 0.1121, 0.7799], ["O", 0.1721, 0.2202, 0.8145], ["Mg", 0.6568, 0.001, 0.6587], ["Sc", 0.14, 0.7153, 0.7734], ["O", 0.6217, 0.9978, 0.7394], ["Sc", 0.8146, 0.3256, 0.6623], ["O", 0.0632, 0.6312, 0.8612], ["Sc", 0.3175, 0.3387, 0.9351], ["Mg", 0.6318, 0.8326, 0.7114], ["O", 0.8352, 0.4749, 0.915], ["Mg", 0.341, 0.8311, 0.9397], ["O", 0.1069, 0.8384, 0.8088], ["Sc", 0.6953, 0.0116, 0.9383], ["O", 0.187, 0.6855, 0.9126], ["O", 0.2551, 0.0106, 0.8547], ["Mg", 0.9877, 0.6616, 0.6589], ["O", 0.3247, 0.5007, 0.9096], ["Mg", 0.8385, 0.3327, 0.9448], ["O", 0.3131, 0.8357, 0.7387], ["O", 0.3227, 0.5017, 0.687], ["O", 0.4878, 0.8367, 0.6841], ["Mg", 0.0125, 0.1508, 0.8965], ["O", 0.6777, 0.8322, 0.9634], ["O", 0.162, 0.8245, 0.6345], ["Mg", 0.49, 0.6726, 0.6593], ["Mg", 0.5104, 0.1628, 0.9394], ["Mg", 0.3372, 0.9343, 0.8209], ["O", 0.9735, 0.3127, 0.883], ["Mg", 0.4776, 0.9895, 0.7098], ["O", 0.4962, 0.6058, 0.828], ["Mg", 0.3404, 0.3523, 0.6577], ["O", 0.6659, 0.3311, 0.9646], ["O", 0.4868, 0.3541, 0.6841], ["O", 0.6542, 0.3348, 0.6355], ["O", 0.8353, 0.6578, 0.9633], ["O", 0.8241, 0.2983, 0.7476], ["Mg", 0.3385, 0.3961, 0.8289], ["Mg", 0.8069, 0.1624, 0.7121], ["Mg", 0.6295, 0.5358, 0.8536], ["O", 0.1736, 0.3423, 0.6356], ["O", 0.6663, 0.9007, 0.8568], ["Sc", 0.4685, 0.8117, 0.7639], ["O", 0.1749, 0.3255, 0.9638], ["Sc", 0.5186, 0.51, 0.7142], ["O", 0.8899, 0.2242, 0.8033], ["O", 0.9751, 0.543, 0.7954], ["O", 0.9926, 0.496, 0.6357], ["Sc", 0.9943, 0.3934, 0.7741], ["O", 0.8225, 0.5029, 0.6838], ["O", 0.9689, 0.3337, 0.6884], ["O", 0.9966, 0.4986, 0.9644], ["O", 0.7556, 0.4432, 0.8466], ["O", 0.6747, 0.664, 0.913], ["O", 0.5167, 0.8519, 0.9157], ["Sc", 0.1746, 0.0016, 0.9366], ["Sc", 0.8416, 0.8565, 0.6656], ["Sc", 0.0261, 0.245, 0.8356], ["O", 0.0113, 0.841, 0.6827], ["Sc", 0.6698, 0.4913, 0.9343], ["O", 0.1742, 0.8329, 0.9634], ["Mg", 0.2871, 0.6258, 0.7179], ["O", 0.5015, 0.5008, 0.9621], ["O", 0.1676, 0.5432, 0.7549], ["Mg", 0.3296, 0.8293, 0.658], ["Sc", 0.3863, 0.179, 0.8805], ["O", 0.3599, 0.8242, 0.858], ["O", 0.1992, 0.1669, 0.9084], ["O", 0.4827, 0.6736, 0.7368], ["O", 0.3574, 0.6806, 0.9637], ["Mg", 0.3381, 0.6634, 0.8318], ["Mg", 0.8244, 0.8789, 0.8743], ["Sc", 0.9417, 0.638, 0.8298], ["Sc", 0.1856, 0.8228, 0.8815], ["O", 0.8276, 0.67, 0.6357], ["Mg", 0.6616, 0.5076, 0.66], ["O", 0.0022, 0.689, 0.7398], ["O", 0.9998, 0.9928, 0.6356], ["Sc", 0.1568, 0.5169, 0.8857], ["O", 0.8402, 0.9825, 0.9127], ["O", 0.4605, 0.3363, 0.8487], ["O", 0.0173, 0.8305, 0.913], ["O", 0.5011, 0.3221, 0.9151], ["O", 0.6505, 0.675, 0.6862], ["O", 0.4912, 0.0015, 0.6353], ["Mg", 0.4861, 0.1768, 0.6636], ["O", 0.3245, 0.6621, 0.6352], ["Sc", 0.6702, 0.797, 0.822], ["Sc", 0.8472, 0.8265, 0.937], ["Sc", 0.8258, 0.4956, 0.7277], ["O", 0.7983, 0.9867, 0.6906], ["O", 0.654, 0.493, 0.7395]]}, "definitions": "The barrier for holes is the channel's valence edge less the insulator's, and that for electrons is the insulator's conduction edge less the channel's. By our own rule, the glass's valence edge passes over one filled level for every 20 anions, which in oxides usually puts it 0.2 to 0.7 eV under the highest, and with nitrogen can put it further. Its conduction edge passes over up to as many empty levels that are spread over fewer than ten atoms.", "run_times": ["r²SCAN and HSE06 on the channel's crystal (8 atoms): 8 s on 16 vCPUs (Intel Xeon).", "melt, quench and vibrations of the glass with PET-MAD, 6 runs (117 atoms): 1,901 to 2,045 s each on 4 vCPUs (AMD EPYC).", "r²SCAN relaxation of the glass in the DFT code, 6 runs (117 atoms): 92 to 457 s each on 16 vCPUs (AMD EPYC, Intel Xeon).", "levels of the glass in the DFT code, once with HSE06 and twice with dielectric-dependent PBE0, 6 runs (117 atoms): 309 to 605 s each on 16 vCPUs (AMD EPYC, Intel Xeon).", "melt and quench of the insulator on the channel with PET-MAD, 10 runs (288 atoms): 1,220 to 2,086 s each on 16 vCPUs (AMD EPYC, Intel Xeon).", "r²SCAN relaxation of the stack in the DFT code, 10 runs (384 atoms): 201 to 552 s each on 16 vCPUs (Intel Xeon)."]}